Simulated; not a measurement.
{"formula": "AgSbBrCl6", "space_group": "C2", "property": "relaxed structure and formation energy", "method": {"name": "r²SCAN+rVV10", "program": "dft"}, "notes": ["A learned potential took the relaxation's first steps, and DFT finished it. No distortion of lower symmetry was looked for, except any that an order of spins or orbitals brings, so the crystal may be unstable against one.", "The values with spin–orbit coupling rest on a further run, with no atom moved. All the others leave it out.", "The hull is built from a list of measured and predicted phases of these elements, in the same method. Most of those were relaxed by a learned potential and then loosely by DFT, which in a few left the potential's cell as it was.", "In our tests the cohesive energies of 22 transition metals missed by 0.4 eV per atom on average, and a compound carries its elements' errors in proportion.", "The states at the Fermi level are averaged over about 0.1 eV.", "A label such as Cl1 counts that element's sites, in the structure's order.", "Our list of phases has no other structure of this formula, so none was compared."], "caution": "Some of these results are doubtful; see the notes after them.", "structure": {"cell": {"a": 6.812, "b": 11.205, "c": 7.323, "beta": 106.11}, "sites": [["Ag", "2a", 0, 0, 0], ["Sb", "2a", 0, 0.6471, 0], ["Br", "2b", 0, 0.3085, 0.5], ["Cl", "4c", 0.2279, 0.6529, 0.7899], ["Cl", "4c", 0.2144, 0.818, 0.2089], ["Cl", "4c", 0.2159, 0.5029, 0.2028]], "relaxed_in": "r²SCAN+rVV10", "before_relaxation": {"source": "a calculated one from the Alexandria database", "space_group": "C2", "cell": {"a": 6.996, "b": 12.021, "c": 7.775, "beta": 111.1}, "sites": [["Ag", "2a", 0, 0, 0], ["Sb", "2a", 0, 0.643, 0], ["Br", "2b", 0, 0.3086, 0.5], ["Cl", "4c", 0.2117, 0.6452, 0.7996], ["Cl", "4c", 0.2178, 0.8176, 0.2047], ["Cl", "4c", 0.2348, 0.5089, 0.2007]]}}, "values": {"formation_energy_eV_per_atom": -0.652, "energy_above_hull_meV_per_atom": 135, "cohesive_energy_eV_per_atom": 2.35, "band_gap_eV": 0.0, "states_at_fermi_level_per_eV_per_atom": 0.2, "unenhanced_sommerfeld_coefficient_mJ_per_K2_per_mol_of_atoms": 0.47, "density_g_per_cm3": 3.23, "volume_Å3_per_atom": 29.83, "magnetic_order": "none", "formation_energy_with_spin_orbit_eV_per_atom": -0.648, "band_gap_with_spin_orbit_eV": 0.0, "states_at_fermi_level_with_spin_orbit_per_eV_per_atom": 0.2, "dimensions_of_bonding": 3, "is_polar": true, "nearest_neighbours_Å": {"Sb–Cl": 2.4, "Br–Cl": 2.46, "Ag–Cl": 2.68}, "neighbours": {"Ag": "6 Cl (2 at 2.68, 2 at 2.72 and 2 at 2.75 Å) [AgCl₆ octahedron, angles 80 to 100°]", "Sb": "6 Cl (2 at 2.40, 2 at 2.47 and 2 at 2.63 Å) [SbCl₆ octahedron, angles 86 to 95°]", "Br": "2 Cl at 2.46 Å (175° apart)", "Cl1": "1 Sb at 2.47 Å and 1 Ag at 2.68 Å (Sb–Cl–Ag 95°)", "Cl2": "1 Br at 2.46 Å, 1 Sb at 2.63 Å and 1 Ag at 2.72 Å", "Cl3": "1 Sb at 2.40 Å and 1 Ag at 2.75 Å (Sb–Cl–Ag 94°)"}, "shortest_distances_of_other_pairs_Å": {"Ag–Sb": 3.78}, "lowest_mixture_of_other_formulas": [{"formula": "AgSbCl6", "space_group": "P4_2/m", "share_of_atoms": 0.889, "formation_energy_eV_per_atom": -0.886, "structure_is_by_analogy": true}, {"formula": "Br2", "share_of_atoms": 0.111}], "energy_above_that_mixture_meV_per_atom": 135}, "notes_on_the_results": {"notes": ["Through its 6 Cl, Ag shares edges with 3 Sb. Through its 6 Cl, Sb shares edges with 3 Ag. That count leaves out Br.", "The formation energy is relative to fcc Ag, rhombohedral Sb, solid Br₂ and Cl₂ molecules.", "No lower state came from starting with parallel spins. The first, coarse run had moments, which died in the relaxation.", "By the formula's charges, there are holes on its Ag or its anions, which r²SCAN+rVV10 may spread too far. So the real crystal may have moments or a gap, as most other salts with such holes do in our calculations."], "on_the_method": {"known_error": "On compounds with a large volume per atom in our tests, it missed measured formation enthalpies by 0.06 eV per atom and volumes by 1.7% on average. Its competing phases and elements may have used any of our builds. Put on one zero, their energies agreed within 0.13 meV per atom in nine of ten, but about one magnetic run in fifty ended in another state."}}, "run_times": {"relaxation_and_ground_state": ["The learned potential PET-MAD, first guess at the structure, which DFT may not use (9 atoms): 15 s on 4 vCPUs (AMD EPYC).", "r²SCAN+rVV10 single point, 2 runs (9 atoms): 9 s (5×5×5 k-mesh, light settings) and 11 s (32 k-points, spin-polarised) on 4 vCPUs (AMD EPYC).", "r²SCAN+rVV10 single point, 3 runs (9 atoms): from 8 s (5×5×5 k-mesh, spin-polarised, light settings) to 12 s (360 k-points) on 16 vCPUs (AMD EPYC), summing to 30 s.", "r²SCAN+rVV10 relaxation, 2 runs (9 atoms, 160 k-points, spin-polarised, 9 steps): 54 to 60 s each on 16 vCPUs (Intel Xeon).", "r²SCAN+rVV10 single point with band energies (9 atoms, 180 k-points, bands at 244 k-points): 10 s on 16 vCPUs (AMD EPYC).", "r²SCAN+rVV10 single point with density of states (9 atoms, 84 k-points, 672-point k-mesh for the density of states): 12 s on 16 vCPUs (AMD EPYC).", "r²SCAN+rVV10+SOC single point with density of states (9 atoms, 84 k-points, 672-point k-mesh for the density of states): 38 s on 16 vCPUs (AMD EPYC).", "Together these used 57 vCPU-minutes."]}}